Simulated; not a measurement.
{"formula": "CaMnO2", "space_group": "R-3m", "property": "band gap and magnetic moments under pressure", "method": {"name": "r²SCAN+U (U = 1.7 eV on Mn), from cells of slightly less and more volume with the shape and atoms relaxed, at 0 K", "program": "dft", "known_error": "In our tests of r²SCAN on nine mostly stiff crystals without moments, the gap's dE/d ln V was on average 1.0 eV from the measured one and its dE/dP 7 meV per GPa, though a soft crystal's error per GPa can be many times that, and those tests say nothing of a magnet's slopes."}, "notes": ["The remaining notes are on the crystal's structure and ground state.", "In our tests on oxides of divalent Mn or Ni, the gap in r²SCAN with a U was mostly too narrow, by up to 1.8 eV.", "r²SCAN+U can choose the wrong magnetic order, or give one to a crystal that really has none."], "caution": "The crystal's structure or ground state is in some doubt; see the notes after the results.", "values": {"gap_slope_with_pressure_meV_per_GPa": 25.8, "gap_slope_with_log_volume_eV": -3.52, "least_direct_gap_slope_with_log_volume_eV": -3.43, "log_moment_slope_with_log_volume": 0.08, "hydrostatic_bulk_modulus_GPa": 136}, "structure": {"cell": {"a": 3.277, "c": 15.836}, "sites": [["Ca", "3a", 0, 0, 0], ["Mn", "3b", 0, 0, 0.5], ["O", "6c", 0, 0, 0.2457]], "relaxed_in": "r²SCAN+U (U = 1.7 eV on Mn)", "starting_structure": "a calculated one from the Materials Project"}, "ground_state": {"method": "r²SCAN+U", "program": "dft", "energy_above_hull_meV_per_atom": 23, "band_gap_eV": 3.15, "magnetic_order": "antiferromagnetic"}, "notes_on_the_results": {"notes": ["With 2% less and more volume (steps of 0.02 in ln V), and the shape and atoms relaxed, in the same magnetic order, the pressure changes by +2.84 and −2.61 GPa, which is a bulk modulus of 136 GPa. Each 1% of volume changes a by 0.33% and c by 0.34%.", "The r²SCAN+U gap changes by +71 meV when squeezed and by −70 meV when stretched, so dE/d ln V is −3.52 eV and dE/dP is 25.8 meV per GPa.", "The least direct gap changes by +69 meV when squeezed and by −68 meV when stretched, so its dE/d ln V is −3.43 eV and its dE/dP is 25.2 meV per GPa.", "The integral of the spin density's size, which is 1.21 μB per atom, changes by −0.17% when squeezed and by +0.16% when stretched, so d ln m/d ln V is 0.08.", "The remaining notes are on the crystal's structure and ground state.", "In its magnetic order, a distortion shifts atoms by up to 0.02 Å, which is averaged out in the structure that is given."]}, "run_times": {"this_property": ["r²SCAN+U relaxation in a fixed cell, 7 runs (16 atoms, 216 k-points, spin-polarised): from 19 s (1 step) to 26 s (3 steps) on 16 vCPUs (AMD EPYC), summing to 2.7 min.", "r²SCAN+U single point with band energies, 3 runs (16 atoms, 216 k-points, bands at 68 k-points, spin-polarised): 22 to 26 s each on 16 vCPUs (AMD EPYC), summing to 71 s.", "Together these used 62 vCPU-minutes."]}}